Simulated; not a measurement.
{"series": "Ions by the loss of X from Ge(OMe)X3, in the gas", "what_changes": "the ligand X", "about": "These values are gathered from the members' own records, and the series may have further members that aren't given here. A pair of members is compared in the methods that have both. The methods disagree on it if two put it in opposite orders, each by more than any stated margin, and it's otherwise too close to tell if one is within that margin. Signs are counted likewise. A percentage is null where the mean size is within the margin. Agreement between methods doesn't show that they're right.", "quantities": [{"quantity": "the threshold at 0 K of dissociative attachment, with the electron on what is lost, in eV", "methods_and_checks": ["A threshold is the least energy that an electron has to bring for the parts at rest, with no barrier or resonance calculated, and a negative one means that the step gives out energy. Single points in PySCF, in a triple-zeta basis with diffuse functions (quadruple zeta for CCSD(T)), on ωB97X-D3(BJ) structures, with a shared spin–orbit shift and, unless the value is vertical, zero-point energy. A member may never have been made. Each ion has the lowest form that any start reached. Other isomers weren't searched for, and may lie lower. Thresholds of attachment aren't checked against measurements."], "members": [{"member": "e⁻ + GeH3(OMe) → GeH2(OMe) + H⁻ (X = H)", "ωB97M-V": 2.71, "PBE0-D3(BJ)": 2.78, "r²SCAN-D4": 2.69, "B2GP-PLYP-D3(BJ)": 2.94, "CCSD(T)": 2.84}, {"member": "e⁻ + GeMe3(OMe) → GeMe2(OMe) + CH3⁻ (X = Me)", "ωB97M-V": 3.36, "PBE0-D3(BJ)": 3.38, "r²SCAN-D4": 3.25, "B2GP-PLYP-D3(BJ)": 3.42, "CCSD(T)": 3.41}, {"member": "e⁻ + GeCl3(OMe) → GeCl2(OMe) + Cl⁻ (X = Cl)", "ωB97M-V": 0.29, "PBE0-D3(BJ)": 0.29, "r²SCAN-D4": 0.21, "B2GP-PLYP-D3(BJ)": 0.36, "CCSD(T)": 0.42}], "agreement": {"margin": 0.05, "all methods": {"on_each_member's_sign": {"agree": 3, "disagree": 0}, "on_each_pair's_order": {"agree": 3, "disagree": 0}}, "PBE0-D3(BJ) against ωB97M-V": {"on_each_member's_sign": {"agree": 3, "disagree": 0}, "on_each_pair's_order": {"agree": 3, "disagree": 0}, "mean_difference": 0.03, "mean_absolute_difference_as_percent_of_the_mean_size": 1.4, "mean_absolute_difference_in_changes_between_members_as_percent_of_their_mean_size": 2.3}, "r²SCAN-D4 against ωB97M-V": {"on_each_member's_sign": {"agree": 3, "disagree": 0}, "on_each_pair's_order": {"agree": 3, "disagree": 0}, "mean_difference": -0.07, "mean_absolute_difference_as_percent_of_the_mean_size": 3.3, "mean_absolute_difference_in_changes_between_members_as_percent_of_their_mean_size": 2.9}, "B2GP-PLYP-D3(BJ) against ωB97M-V": {"on_each_member's_sign": {"agree": 3, "disagree": 0}, "on_each_pair's_order": {"agree": 3, "disagree": 0}, "mean_difference": 0.12, "mean_absolute_difference_as_percent_of_the_mean_size": 5.7, "mean_absolute_difference_in_changes_between_members_as_percent_of_their_mean_size": 5.5}, "CCSD(T) against ωB97M-V": {"on_each_member's_sign": {"agree": 3, "disagree": 0}, "on_each_pair's_order": {"agree": 3, "disagree": 0}, "mean_difference": 0.103, "mean_absolute_difference_as_percent_of_the_mean_size": 4.9, "mean_absolute_difference_in_changes_between_members_as_percent_of_their_mean_size": 2.6}}}, {"quantity": "the threshold at 0 K of dissociative ionisation, in eV", "methods_and_checks": ["A threshold is the least energy that an electron has to bring for the parts at rest, with no barrier or resonance calculated, and a negative one means that the step gives out energy. Single points in PySCF, in a triple-zeta basis with diffuse functions (quadruple zeta for CCSD(T)), on ωB97X-D3(BJ) structures, with a shared spin–orbit shift and, unless the value is vertical, zero-point energy. A member may never have been made. Each ion has the lowest form that any start reached. Other isomers weren't searched for, and may lie lower. The check that follows covers only the members that are marked as within it. On 16 measured thresholds of dissociative ionisation (of halomethanes, three hydrides and three carbonyls), ωB97M-V is off by a mean of 0.25 eV (2.1%), which passes the limit of 3% that was set beforehand, as do its trends."], "members": [{"member": "e⁻ + GeH3(OMe) → GeH2(OMe)⁺ + H + 2 e⁻ (X = H)", "ωB97M-V": 10.73, "PBE0-D3(BJ)": 10.69, "r²SCAN-D4": 10.76, "B2GP-PLYP-D3(BJ)": 10.65, "CCSD(T)": 10.79}, {"member": "e⁻ + GeMe3(OMe) → GeMe2(OMe)⁺ + CH3 + 2 e⁻ (X = Me)", "ωB97M-V": 9.71, "PBE0-D3(BJ)": 9.63, "r²SCAN-D4": 9.51, "B2GP-PLYP-D3(BJ)": 9.63, "CCSD(T)": 9.78}, {"member": "e⁻ + GeCl3(OMe) → GeCl2(OMe)⁺ + Cl + 2 e⁻ (X = Cl)", "ωB97M-V": 11.9, "PBE0-D3(BJ)": 11.87, "r²SCAN-D4": 11.9, "B2GP-PLYP-D3(BJ)": 11.83, "CCSD(T)": 11.89}], "agreement": {"margin": 0.05, "all methods": {"on_each_member's_sign": {"agree": 3, "disagree": 0}, "on_each_pair's_order": {"agree": 3, "disagree": 0}}, "PBE0-D3(BJ) against ωB97M-V": {"on_each_member's_sign": {"agree": 3, "disagree": 0}, "on_each_pair's_order": {"agree": 3, "disagree": 0}, "mean_difference": -0.05, "mean_absolute_difference_as_percent_of_the_mean_size": 0.5, "mean_absolute_difference_in_changes_between_members_as_percent_of_their_mean_size": 2.3}, "r²SCAN-D4 against ωB97M-V": {"on_each_member's_sign": {"agree": 3, "disagree": 0}, "on_each_pair's_order": {"agree": 3, "disagree": 0}, "mean_difference": -0.0567, "mean_absolute_difference_as_percent_of_the_mean_size": 0.7, "mean_absolute_difference_in_changes_between_members_as_percent_of_their_mean_size": 10.5}, "B2GP-PLYP-D3(BJ) against ωB97M-V": {"on_each_member's_sign": {"agree": 3, "disagree": 0}, "on_each_pair's_order": {"agree": 3, "disagree": 0}, "mean_difference": -0.0767, "mean_absolute_difference_as_percent_of_the_mean_size": 0.7, "mean_absolute_difference_in_changes_between_members_as_percent_of_their_mean_size": 0.5}, "CCSD(T) against ωB97M-V": {"on_each_member's_sign": {"agree": 3, "disagree": 0}, "on_each_pair's_order": {"agree": 3, "disagree": 0}, "mean_difference": 0.04, "mean_absolute_difference_as_percent_of_the_mean_size": 0.4, "mean_absolute_difference_in_changes_between_members_as_percent_of_their_mean_size": 3.7}}}, {"quantity": "the threshold at 0 K of dissociative attachment, with the electron on what remains, in eV", "methods_and_checks": ["A threshold is the least energy that an electron has to bring for the parts at rest, with no barrier or resonance calculated, and a negative one means that the step gives out energy. Single points in PySCF, in a triple-zeta basis with diffuse functions (quadruple zeta for CCSD(T)), on ωB97X-D3(BJ) structures, with a shared spin–orbit shift and, unless the value is vertical, zero-point energy. A member may never have been made. Each ion has the lowest form that any start reached. Other isomers weren't searched for, and may lie lower. Thresholds of attachment aren't checked against measurements."], "members": [{"member": "e⁻ + GeH3(OMe) → GeH2(OMe)⁻ + H (X = H)", "ωB97M-V": 1.62, "PBE0-D3(BJ)": 1.61, "r²SCAN-D4": 1.61, "B2GP-PLYP-D3(BJ)": 1.71, "CCSD(T)": 1.72}, {"member": "e⁻ + GeMe3(OMe) → GeMe2(OMe)⁻ + CH3 (X = Me)", "ωB97M-V": 1.85, "PBE0-D3(BJ)": 1.88, "r²SCAN-D4": 1.67, "B2GP-PLYP-D3(BJ)": 1.89, "CCSD(T)": 1.89}, {"member": "e⁻ + GeCl3(OMe) → GeCl2(OMe)⁻ + Cl (X = Cl)", "ωB97M-V": 0.3, "PBE0-D3(BJ)": 0.4, "r²SCAN-D4": 0.41, "B2GP-PLYP-D3(BJ)": 0.38, "CCSD(T)": 0.41}], "agreement": {"margin": 0.05, "all methods": {"on_each_member's_sign": {"agree": 3, "disagree": 0}, "on_each_pair's_order": {"agree": 3, "disagree": 0}}, "PBE0-D3(BJ) against ωB97M-V": {"on_each_member's_sign": {"agree": 3, "disagree": 0}, "on_each_pair's_order": {"agree": 3, "disagree": 0}, "mean_difference": 0.04, "mean_absolute_difference_as_percent_of_the_mean_size": 3.7, "mean_absolute_difference_in_changes_between_members_as_percent_of_their_mean_size": 7.1}, "r²SCAN-D4 against ωB97M-V": {"on_each_member's_sign": {"agree": 3, "disagree": 0}, "on_each_pair's_order": {"agree": 3, "disagree": 0}, "mean_difference": -0.0267, "mean_absolute_difference_as_percent_of_the_mean_size": 8.0, "mean_absolute_difference_in_changes_between_members_as_percent_of_their_mean_size": 18.7}, "B2GP-PLYP-D3(BJ) against ωB97M-V": {"on_each_member's_sign": {"agree": 3, "disagree": 0}, "on_each_pair's_order": {"agree": 3, "disagree": 0}, "mean_difference": 0.07, "mean_absolute_difference_as_percent_of_the_mean_size": 5.6, "mean_absolute_difference_in_changes_between_members_as_percent_of_their_mean_size": 3.2}, "CCSD(T) against ωB97M-V": {"on_each_member's_sign": {"agree": 3, "disagree": 0}, "on_each_pair's_order": {"agree": 3, "disagree": 0}, "mean_difference": 0.0833, "mean_absolute_difference_as_percent_of_the_mean_size": 6.6, "mean_absolute_difference_in_changes_between_members_as_percent_of_their_mean_size": 4.5}}}]}